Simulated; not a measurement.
{"material": "amorphous Sr₀.₆Nd₀.₄O₁.₂ on 4H-SiC", "family": "amorphous insulators on GaN and silicon carbide", "design": {"channel": "4H-SiC", "host": "Sr", "guest": "Nd", "share": 0.4, "nitrogen": 0}, "what": "one periodic stack of amorphous Sr₀.₆Nd₀.₄O₁.₂ and 4H-SiC(0001), with two interfaces", "formula": "Nd16Sr24C120H24O60Si120", "method": "Quenched from the melt with the learned potential PET-MAD, and partly relaxed in r²SCAN (our DFT code) with the channel's inner planes held. The barriers use this stack's line-up, HSE06 edges for the channel, and dielectric-dependent PBE0 edges for the vibrating glass. The channel is two mirrored halves, whose backs are capped with hydrogen and face each other across a gap.", "check_against_measurements": {"summary": "Barriers for holes were compared with 18 photoemission values from three groups, mostly of simple oxides on GaN. A change of insulator within one group's values was 0.63 eV off, against 1.03 eV for predicting no change, but among the metal oxides alone it was hardly better than predicting no change. Barriers for electrons failed the same check (1.6 eV off, no better than no change), and oxynitrides, the interface's own dipole and the other properties are unchecked.", "properties": {"barrier for holes": {"bar": "missed, with an error in a change of 0.63 eV, where 0.5 was allowed and predicting no change gives 1.03", "least_change_taken_as_resolved": "0.65 eV"}}, "failed": {"barrier for electrons": "an error in a change of 1.63 eV, against a bar of 0.50 and 1.60 for predicting no change"}}, "known_limit": "Against 12 measured cases on GaN and SiC, ten of this method's conduction edges were within about 0.8 eV, as often high as low. MgO's was about 3 eV too low, and that of an oxide of Al and Ti 1.5 eV too high. So a change in the barrier for electrons between insulators was no better than predicting none. Where our DFT code holds a lanthanide's 4f shell in the core, it uses pslibrary's PAW files with an added f projector. That projector was set by agreement with VASP, so a repeat in VASP isn't wholly independent.", "caveats": ["The learned potential treated Nd as La. DFT has Nd with its 4f shell in the core, so the edges leave out any 4f levels.", "By our own rule, a cell is partly crystallised if its cations' strongest Bragg peak is over half a perfect crystal's. Glassy ones have 0.15 to 0.4 of it, and some lie between.", "The hybrid's gaps of these glasses can miss those of real films by about 2 eV either way. Silica's is 9.9 eV against a measured 8.9 (Afanas'ev and Stesmans, 2000), and MgO's barriers on GaN are 2.3 eV for holes and 0.1 for electrons, against a measured 1.2 and 2.8 (Supardan and colleagues, 2019)."], "quench_ps": 13.8, "partly_crystallised": false, "strongest_bragg_peak_of_the_cations": 0.339, "barriers_ev": {"electrons": -0.85, "holes": 2.192}, "r2scan_gap_at_one_k_point_ev": 1.587, "largest_force_left_ev_angstrom": 0.181, "structure_from_learned_potential": {"lattice_angstrom": [[9.228, 5.328, 0.0], [-9.228, 5.328, 0.0], [0.0, 0.0, 49.244]], "sites_fractional": [["Si", 0.9951, 0.502, 0.5572], ["Si", 0.1678, 0.8388, 0.5586], ["Si", 0.0078, 0.0092, 0.5568], ["Si", 0.1614, 0.336, 0.5571], ["Si", 0.3279, 0.6673, 0.5571], ["Si", 0.3366, 0.1711, 0.5569], ["Si", 0.4959, 0.5027, 0.5581], ["Si", 0.6735, 0.8363, 0.5579], ["Si", 0.5059, 0.997, 0.5584], ["Si", 0.6671, 0.3332, 0.5572], ["Si", 0.8334, 0.667, 0.5577], ["Si", 0.8336, 0.167, 0.5452], ["C", 0.1625, 0.6689, 0.5442], ["C", 0.3383, 0.002, 0.5451], ["C", 0.1703, 0.1728, 0.5435], ["C", 0.3297, 0.5008, 0.5442], ["C", 0.5029, 0.8318, 0.5446], ["C", 0.5024, 0.3377, 0.5444], ["C", 0.6668, 0.6677, 0.5447], ["C", 0.8367, 0.0008, 0.5431], ["C", 0.6653, 0.166, 0.5431], ["C", 0.8309, 0.5006, 0.5437], ["C", 0.0004, 0.837, 0.5447], ["C", 0.9983, 0.3371, 0.5425], ["Si", 0.1657, 0.6676, 0.506], ["Si", 0.3338, 0.9996, 0.5063], ["Si", 0.168, 0.1678, 0.5056], ["Si", 0.3332, 0.5, 0.5059], ["Si", 0.4999, 0.8323, 0.5061], ["Si", 0.5005, 0.3348, 0.506], ["Si", 0.666, 0.6663, 0.5061], ["Si", 0.8337, 0.9984, 0.5043], ["Si", 0.6647, 0.1665, 0.5044], ["Si", 0.8328, 0.5009, 0.5057], ["Si", 0.0006, 0.8338, 0.5061], ["Si", 0.0013, 0.3356, 0.5041], ["C", 0.1667, 0.5, 0.4927], ["C", 0.3333, 0.8333, 0.4927], ["C", 0.1667, 1.0, 0.4927], ["C", 0.3333, 0.3333, 0.4927], ["C", 0.5, 0.6667, 0.4927], ["C", 0.5, 0.1667, 0.4927], ["C", 0.6667, 0.5, 0.4927], ["C", 0.8333, 0.8333, 0.4927], ["C", 0.6667, 1.0, 0.4927], ["C", 0.8333, 0.3333, 0.4927], ["C", 0.0, 0.6667, 0.4927], ["C", 0.0, 0.1667, 0.4927], ["Si", 0.1667, 0.5, 0.4542], ["Si", 0.3333, 0.8333, 0.4542], ["Si", 0.1667, 1.0, 0.4542], ["Si", 0.3333, 0.3333, 0.4542], ["Si", 0.5, 0.6667, 0.4542], ["Si", 0.5, 0.1667, 0.4542], ["Si", 0.6667, 0.5, 0.4542], ["Si", 0.8333, 0.8333, 0.4542], ["Si", 0.6667, 1.0, 0.4542], ["Si", 0.8333, 0.3333, 0.4542], ["Si", 0.0, 0.6667, 0.4542], ["Si", 0.0, 0.1667, 0.4542], ["C", 0.1667, 0.6667, 0.4414], ["C", 0.3333, 0.0, 0.4414], ["C", 0.1667, 0.1667, 0.4414], ["C", 0.3333, 0.5, 0.4414], ["C", 0.5, 0.8333, 0.4414], ["C", 0.5, 0.3333, 0.4414], ["C", 0.6667, 0.6667, 0.4414], ["C", 0.8333, 0.0, 0.4414], ["C", 0.6667, 0.1667, 0.4414], ["C", 0.8333, 0.5, 0.4414], ["C", 0.0, 0.8333, 0.4414], ["C", 0.0, 0.3333, 0.4414], ["Si", 0.1667, 0.6667, 0.4031], ["Si", 0.3333, 0.0, 0.4031], ["Si", 0.1667, 0.1667, 0.4031], ["Si", 0.3333, 0.5, 0.4031], ["Si", 0.5, 0.8333, 0.4031], ["Si", 0.5, 0.3333, 0.4031], ["Si", 0.6667, 0.6667, 0.4031], ["Si", 0.8333, 0.0, 0.4031], ["Si", 0.6667, 0.1667, 0.4031], ["Si", 0.8333, 0.5, 0.4031], ["Si", 0.0, 0.8333, 0.4031], ["Si", 0.0, 0.3333, 0.4031], ["C", 1.0, 0.5, 0.3904], ["C", 0.1667, 0.8333, 0.3904], ["C", 0.0, 0.0, 0.3904], ["C", 0.1667, 0.3333, 0.3904], ["C", 0.3333, 0.6667, 0.3904], ["C", 0.3333, 0.1667, 0.3904], ["C", 0.5, 0.5, 0.3904], ["C", 0.6667, 0.8333, 0.3904], ["C", 0.5, 1.0, 0.3904], ["C", 0.6667, 0.3333, 0.3904], ["C", 0.8333, 0.6667, 0.3904], ["C", 0.8333, 0.1667, 0.3904], ["Si", 1.0, 0.5, 0.352], ["Si", 0.1667, 0.8333, 0.352], ["Si", 0.0, 0.0, 0.352], ["Si", 0.1667, 0.3333, 0.352], ["Si", 0.3333, 0.6667, 0.352], ["Si", 0.3333, 0.1667, 0.352], ["Si", 0.5, 0.5, 0.352], ["Si", 0.6667, 0.8333, 0.352], ["Si", 0.5, 1.0, 0.352], ["Si", 0.6667, 0.3333, 0.352], ["Si", 0.8333, 0.6667, 0.352], ["Si", 0.8333, 0.1667, 0.352], ["C", 0.1667, 0.6667, 0.3392], ["C", 0.3333, 0.0, 0.3392], ["C", 0.1667, 0.1667, 0.3392], ["C", 0.3333, 0.5, 0.3392], ["C", 0.5, 0.8333, 0.3392], ["C", 0.5, 0.3333, 0.3392], ["C", 0.6667, 0.6667, 0.3392], ["C", 0.8333, 0.0, 0.3392], ["C", 0.6667, 0.1667, 0.3392], ["C", 0.8333, 0.5, 0.3392], ["C", 0.0, 0.8333, 0.3392], ["C", 0.0, 0.3333, 0.3392], ["H", 0.1667, 0.6667, 0.3174], ["H", 0.3333, 0.0, 0.3174], ["H", 0.1667, 0.1667, 0.3174], ["H", 0.3333, 0.5, 0.3174], ["H", 0.5, 0.8333, 0.3174], ["H", 0.5, 0.3333, 0.3174], ["H", 0.6667, 0.6667, 0.3174], ["H", 0.8333, 0.0, 0.3174], ["H", 0.6667, 0.1667, 0.3174], ["H", 0.8333, 0.5, 0.3174], ["H", 0.0, 0.8333, 0.3174], ["H", 0.0, 0.3333, 0.3174], ["Si", 0.9989, 0.5067, 0.9973], ["Si", 0.1652, 0.8402, 0.9988], ["Si", 0.0024, 0.0038, 0.0012], ["Si", 0.1634, 0.3322, 0.9982], ["Si", 0.3311, 0.662, 0.9975], ["Si", 0.3369, 0.17, 0.9985], ["Si", 0.5028, 0.5006, 0.9984], ["Si", 0.6608, 0.8296, 0.0097], ["Si", 0.498, 0.9958, 0.9997], ["Si", 0.6679, 0.3337, 0.9996], ["Si", 0.8334, 0.6813, 0.9998], ["Si", 0.8265, 0.1632, 0.9994], ["C", 0.1673, 0.6699, 0.011], ["C", 0.3344, 0.0024, 0.0122], ["C", 0.1687, 0.1696, 0.0124], ["C", 0.3326, 0.498, 0.0115], ["C", 0.4936, 0.8292, 0.0135], ["C", 0.5017, 0.335, 0.0122], ["C", 0.6636, 0.6645, 0.0145], ["C", 0.8313, 0.9994, 0.0135], ["C", 0.6642, 0.1648, 0.0129], ["C", 0.8333, 0.5076, 0.0112], ["C", 0.0007, 0.8381, 0.0136], ["C", 0.9957, 0.334, 0.0109], ["Si", 0.1665, 0.6668, 0.05], ["Si", 0.3335, 0.0009, 0.0506], ["Si", 0.168, 0.1676, 0.0508], ["Si", 0.3327, 0.4991, 0.0502], ["Si", 0.4975, 0.8322, 0.0521], ["Si", 0.4998, 0.3332, 0.0506], ["Si", 0.6659, 0.6649, 0.0524], ["Si", 0.8339, 0.0008, 0.0522], ["Si", 0.6662, 0.1669, 0.051], ["Si", 0.8339, 0.5017, 0.0503], ["Si", 0.0008, 0.8339, 0.0514], ["Si", 0.9993, 0.3342, 0.0501], ["C", 0.1667, 0.5, 0.0638], ["C", 0.3333, 0.8333, 0.0638], ["C", 0.1667, 1.0, 0.0638], ["C", 0.3333, 0.3333, 0.0638], ["C", 0.5, 0.6667, 0.0638], ["C", 0.5, 0.1667, 0.0638], ["C", 0.6667, 0.5, 0.0638], ["C", 0.8333, 0.8333, 0.0638], ["C", 0.6667, 1.0, 0.0638], ["C", 0.8333, 0.3333, 0.0638], ["C", 0.0, 0.6667, 0.0638], ["C", 0.0, 0.1667, 0.0638], ["Si", 0.1667, 0.5, 0.1023], ["Si", 0.3333, 0.8333, 0.1023], ["Si", 0.1667, 1.0, 0.1023], ["Si", 0.3333, 0.3333, 0.1023], ["Si", 0.5, 0.6667, 0.1023], ["Si", 0.5, 0.1667, 0.1023], ["Si", 0.6667, 0.5, 0.1023], ["Si", 0.8333, 0.8333, 0.1023], ["Si", 0.6667, 1.0, 0.1023], ["Si", 0.8333, 0.3333, 0.1023], ["Si", 0.0, 0.6667, 0.1023], ["Si", 0.0, 0.1667, 0.1023], ["C", 0.1667, 0.6667, 0.1151], ["C", 0.3333, 0.0, 0.1151], ["C", 0.1667, 0.1667, 0.1151], ["C", 0.3333, 0.5, 0.1151], ["C", 0.5, 0.8333, 0.1151], ["C", 0.5, 0.3333, 0.1151], ["C", 0.6667, 0.6667, 0.1151], ["C", 0.8333, 0.0, 0.1151], ["C", 0.6667, 0.1667, 0.1151], ["C", 0.8333, 0.5, 0.1151], ["C", 0.0, 0.8333, 0.1151], ["C", 0.0, 0.3333, 0.1151], ["Si", 0.1667, 0.6667, 0.1534], ["Si", 0.3333, 0.0, 0.1534], ["Si", 0.1667, 0.1667, 0.1534], ["Si", 0.3333, 0.5, 0.1534], ["Si", 0.5, 0.8333, 0.1534], ["Si", 0.5, 0.3333, 0.1534], ["Si", 0.6667, 0.6667, 0.1534], ["Si", 0.8333, 0.0, 0.1534], ["Si", 0.6667, 0.1667, 0.1534], ["Si", 0.8333, 0.5, 0.1534], ["Si", 0.0, 0.8333, 0.1534], ["Si", 0.0, 0.3333, 0.1534], ["C", 1.0, 0.5, 0.1661], ["C", 0.1667, 0.8333, 0.1661], ["C", 0.0, 0.0, 0.1661], ["C", 0.1667, 0.3333, 0.1661], ["C", 0.3333, 0.6667, 0.1661], ["C", 0.3333, 0.1667, 0.1661], ["C", 0.5, 0.5, 0.1661], ["C", 0.6667, 0.8333, 0.1661], ["C", 0.5, 1.0, 0.1661], ["C", 0.6667, 0.3333, 0.1661], ["C", 0.8333, 0.6667, 0.1661], ["C", 0.8333, 0.1667, 0.1661], ["Si", 1.0, 0.5, 0.2045], ["Si", 0.1667, 0.8333, 0.2045], ["Si", 0.0, 0.0, 0.2045], ["Si", 0.1667, 0.3333, 0.2045], ["Si", 0.3333, 0.6667, 0.2045], ["Si", 0.3333, 0.1667, 0.2045], ["Si", 0.5, 0.5, 0.2045], ["Si", 0.6667, 0.8333, 0.2045], ["Si", 0.5, 1.0, 0.2045], ["Si", 0.6667, 0.3333, 0.2045], ["Si", 0.8333, 0.6667, 0.2045], ["Si", 0.8333, 0.1667, 0.2045], ["C", 0.1667, 0.6667, 0.2173], ["C", 0.3333, 0.0, 0.2173], ["C", 0.1667, 0.1667, 0.2173], ["C", 0.3333, 0.5, 0.2173], ["C", 0.5, 0.8333, 0.2173], ["C", 0.5, 0.3333, 0.2173], ["C", 0.6667, 0.6667, 0.2173], ["C", 0.8333, 0.0, 0.2173], ["C", 0.6667, 0.1667, 0.2173], ["C", 0.8333, 0.5, 0.2173], ["C", 0.0, 0.8333, 0.2173], ["C", 0.0, 0.3333, 0.2173], ["H", 0.1667, 0.6667, 0.2391], ["H", 0.3333, 0.0, 0.2391], ["H", 0.1667, 0.1667, 0.2391], ["H", 0.3333, 0.5, 0.2391], ["H", 0.5, 0.8333, 0.2391], ["H", 0.5, 0.3333, 0.2391], ["H", 0.6667, 0.6667, 0.2391], ["H", 0.8333, 0.0, 0.2391], ["H", 0.6667, 0.1667, 0.2391], ["H", 0.8333, 0.5, 0.2391], ["H", 0.0, 0.8333, 0.2391], ["H", 0.0, 0.3333, 0.2391], ["O", 0.8332, 0.6625, 0.591], ["O", 0.9622, 0.3452, 0.8879], ["O", 0.9438, 0.9844, 0.7782], ["Sr", 0.4977, 0.3809, 0.7482], ["Sr", 0.8631, 0.7468, 0.8767], ["O", 0.072, 0.9275, 0.7167], ["O", 0.3534, 0.8217, 0.7388], ["O", 0.6687, 0.1093, 0.8994], ["O", 0.9966, 0.5161, 0.9639], ["O", 0.6293, 0.5527, 0.8634], ["O", 0.3117, 0.9836, 0.9124], ["O", 0.473, 0.147, 0.7573], ["O", 0.3431, 0.1738, 0.9653], ["Nd", 0.6517, 0.5468, 0.8177], ["Sr", 0.5009, 0.7156, 0.6182], ["O", 0.5284, 0.5164, 0.966], ["O", 0.8406, 0.2648, 0.6553], ["O", 0.3095, 0.6089, 0.6568], ["Sr", 0.402, 0.8043, 0.7958], ["Sr", 0.6423, 0.2688, 0.6783], ["O", 0.5436, 0.0111, 0.6883], ["Sr", 0.2212, 0.9342, 0.7534], ["Sr", 0.1394, 0.6565, 0.6198], ["O", 0.5357, 0.0018, 0.5908], ["O", 0.263, 0.3497, 0.7012], ["Nd", 0.5285, 0.1409, 0.9359], ["O", 0.6322, 0.9149, 0.7725], ["O", 0.5791, 0.5999, 0.7766], ["Nd", 0.2852, 0.557, 0.7398], ["Sr", 0.0497, 0.1304, 0.7369], ["Sr", 0.7869, 0.5341, 0.9395], ["Nd", 0.4237, 0.3387, 0.8756], ["Nd", 0.1548, 0.0441, 0.9335], ["Nd", 0.2047, 0.354, 0.8049], ["O", 0.2479, 0.3325, 0.7609], ["O", 0.8973, 0.937, 0.9126], ["O", 0.9121, 0.9391, 0.8423], ["O", 0.6927, 0.366, 0.8082], ["O", 0.2554, 0.9302, 0.8022], ["O", 0.2228, 0.8725, 0.656], ["Sr", 0.7759, 0.008, 0.6743], ["Sr", 0.0905, 0.3904, 0.6759], ["O", 0.822, 0.7218, 0.9682], ["O", 0.3147, 0.6696, 0.5895], ["Nd", 0.5025, 0.5264, 0.6824], ["O", 0.8041, 0.0322, 0.7214], ["O", 0.4883, 0.1819, 0.8593], ["Nd", 0.736, 0.8004, 0.752], ["Sr", 0.2246, 0.2528, 0.6194], ["Nd", 0.7326, 0.3087, 0.8743], ["Sr", 0.9344, 0.6483, 0.72], ["O", 0.1108, 0.567, 0.709], ["O", 0.4871, 0.5079, 0.5913], ["O", 0.209, 0.2485, 0.9025], ["Sr", 0.6405, 0.4667, 0.6183], ["O", 0.4564, 0.2891, 0.6527], ["Sr", 0.4498, 0.9386, 0.8748], ["O", 0.671, 0.3132, 0.5897], ["O", 0.2121, 0.5587, 0.7869], ["Sr", 0.9652, 0.3183, 0.9374], ["O", 0.9896, 0.012, 0.9684], ["O", 0.0147, 0.0704, 0.6505], ["O", 0.6671, 0.4741, 0.7071], ["O", 0.2971, 0.6805, 0.8894], ["O", 0.5538, 0.9918, 0.8277], ["O", 0.6847, 0.7151, 0.6494], ["Sr", 0.8456, 0.2403, 0.6069], ["O", 0.9337, 0.6905, 0.7692], ["O", 0.6083, 0.3548, 0.9068], ["O", 0.1541, 0.8588, 0.9665], ["Nd", 0.0156, 0.8582, 0.809], ["O", 0.9782, 0.4834, 0.5897], ["Sr", 0.7972, 0.0445, 0.8119], ["Nd", 0.588, 0.0284, 0.7369], ["O", 0.169, 0.8487, 0.5917], ["O", 0.6753, 0.3246, 0.9669], ["Nd", 0.3193, 0.7869, 0.6866], ["Nd", 0.4748, 0.1504, 0.8121], ["Sr", 0.949, 0.4935, 0.7975], ["O", 0.1266, 0.3334, 0.589], ["O", 0.9471, 0.6451, 0.8359], ["Nd", 0.0881, 0.568, 0.869], ["O", 0.8098, 0.1315, 0.9665], ["O", 0.512, 0.6684, 0.718], ["O", 0.013, 0.0302, 0.5894], ["O", 0.9863, 0.2998, 0.8236], ["Nd", 0.9, 0.8589, 0.6207], ["Sr", 0.3842, 0.0379, 0.6191], ["Sr", 0.2107, 0.7353, 0.9342], ["O", 0.1562, 0.3262, 0.9651], ["Nd", 0.766, 0.9046, 0.9497], ["O", 0.9695, 0.6206, 0.9011], ["Sr", 0.9727, 0.1315, 0.8772], ["Sr", 0.201, 0.0751, 0.6786], ["O", 0.7074, 0.8537, 0.5906], ["Sr", 0.3455, 0.4733, 0.9368], ["O", 0.403, 0.3509, 0.8253], ["O", 0.4999, 0.9722, 0.9674], ["O", 0.3392, 0.6589, 0.9647], ["O", 0.3394, 0.1793, 0.5896]]}, "structure_after_r2scan": {"lattice_angstrom": [[9.228, 5.328, 0.0], [-9.228, 5.328, 0.0], [0.0, 0.0, 49.244]], "sites_fractional": [["Si", 0.9943, 0.4982, 0.5572], ["Si", 0.1659, 0.8355, 0.5587], ["Si", 0.006, 0.0063, 0.5568], ["Si", 0.1628, 0.3345, 0.5574], ["Si", 0.3297, 0.6675, 0.5572], ["Si", 0.3373, 0.1695, 0.5572], ["Si", 0.4958, 0.5001, 0.5578], ["Si", 0.6703, 0.8326, 0.5582], ["Si", 0.5084, 0.9972, 0.558], ["Si", 0.6677, 0.3313, 0.5567], ["Si", 0.8318, 0.6624, 0.5575], ["Si", 0.8337, 0.1657, 0.5457], ["C", 0.1627, 0.6668, 0.5446], ["C", 0.3377, 0.0001, 0.5455], ["C", 0.17, 0.1703, 0.544], ["C", 0.3301, 0.5002, 0.5444], ["C", 0.5026, 0.8308, 0.5445], ["C", 0.5021, 0.3355, 0.5443], ["C", 0.6664, 0.6658, 0.5447], ["C", 0.8349, 0.9987, 0.5436], ["C", 0.6662, 0.1653, 0.5425], ["C", 0.8314, 0.4987, 0.5435], ["C", 0.9989, 0.8344, 0.545], ["C", 0.9993, 0.3348, 0.5426], ["Si", 0.1656, 0.6671, 0.5062], ["Si", 0.3339, 0.9992, 0.5065], ["Si", 0.1682, 0.1675, 0.5058], ["Si", 0.3331, 0.4998, 0.506], ["Si", 0.4999, 0.832, 0.5061], ["Si", 0.5006, 0.3345, 0.506], ["Si", 0.6658, 0.6659, 0.5062], ["Si", 0.8332, 0.998, 0.5044], ["Si", 0.6651, 0.1665, 0.5042], ["Si", 0.8329, 0.5005, 0.5056], ["Si", 0.0003, 0.8333, 0.5062], ["Si", 0.0011, 0.3351, 0.5042], ["C", 0.1667, 0.5, 0.4927], ["C", 0.3333, 0.8333, 0.4927], ["C", 0.1667, 1.0, 0.4927], ["C", 0.3333, 0.3333, 0.4927], ["C", 0.5, 0.6667, 0.4927], ["C", 0.5, 0.1667, 0.4927], ["C", 0.6667, 0.5, 0.4927], ["C", 0.8333, 0.8333, 0.4927], ["C", 0.6667, 1.0, 0.4927], ["C", 0.8333, 0.3333, 0.4927], ["C", 0.0, 0.6667, 0.4927], ["C", 0.0, 0.1667, 0.4927], ["Si", 0.1667, 0.5, 0.4542], ["Si", 0.3333, 0.8333, 0.4542], ["Si", 0.1667, 1.0, 0.4542], ["Si", 0.3333, 0.3333, 0.4542], ["Si", 0.5, 0.6667, 0.4542], ["Si", 0.5, 0.1667, 0.4542], ["Si", 0.6667, 0.5, 0.4542], ["Si", 0.8333, 0.8333, 0.4542], ["Si", 0.6667, 1.0, 0.4542], ["Si", 0.8333, 0.3333, 0.4542], ["Si", 0.0, 0.6667, 0.4542], ["Si", 0.0, 0.1667, 0.4542], ["C", 0.1667, 0.6667, 0.4414], ["C", 0.3333, 0.0, 0.4414], ["C", 0.1667, 0.1667, 0.4414], ["C", 0.3333, 0.5, 0.4414], ["C", 0.5, 0.8333, 0.4414], ["C", 0.5, 0.3333, 0.4414], ["C", 0.6667, 0.6667, 0.4414], ["C", 0.8333, 0.0, 0.4414], ["C", 0.6667, 0.1667, 0.4414], ["C", 0.8333, 0.5, 0.4414], ["C", 0.0, 0.8333, 0.4414], ["C", 0.0, 0.3333, 0.4414], ["Si", 0.1667, 0.6667, 0.4031], ["Si", 0.3333, 0.0, 0.4031], ["Si", 0.1667, 0.1667, 0.4031], ["Si", 0.3333, 0.5, 0.4031], ["Si", 0.5, 0.8333, 0.4031], ["Si", 0.5, 0.3333, 0.4031], ["Si", 0.6667, 0.6667, 0.4031], ["Si", 0.8333, 0.0, 0.4031], ["Si", 0.6667, 0.1667, 0.4031], ["Si", 0.8333, 0.5, 0.4031], ["Si", 0.0, 0.8333, 0.4031], ["Si", 0.0, 0.3333, 0.4031], ["C", 1.0, 0.5, 0.3904], ["C", 0.1667, 0.8333, 0.3904], ["C", 0.0, 0.0, 0.3904], ["C", 0.1667, 0.3333, 0.3904], ["C", 0.3333, 0.6667, 0.3904], ["C", 0.3333, 0.1667, 0.3904], ["C", 0.5, 0.5, 0.3904], ["C", 0.6667, 0.8333, 0.3904], ["C", 0.5, 1.0, 0.3904], ["C", 0.6667, 0.3333, 0.3904], ["C", 0.8333, 0.6667, 0.3904], ["C", 0.8333, 0.1667, 0.3904], ["Si", 1.0, 0.5, 0.352], ["Si", 0.1667, 0.8333, 0.352], ["Si", 0.0, 0.0, 0.352], ["Si", 0.1667, 0.3333, 0.352], ["Si", 0.3333, 0.6667, 0.352], ["Si", 0.3333, 0.1667, 0.352], ["Si", 0.5, 0.5, 0.352], ["Si", 0.6667, 0.8333, 0.352], ["Si", 0.5, 1.0, 0.352], ["Si", 0.6667, 0.3333, 0.352], ["Si", 0.8333, 0.6667, 0.352], ["Si", 0.8333, 0.1667, 0.352], ["C", 0.1667, 0.6667, 0.3392], ["C", 0.3333, 0.0, 0.3392], ["C", 0.1667, 0.1667, 0.3392], ["C", 0.3333, 0.5, 0.3392], ["C", 0.5, 0.8333, 0.3392], ["C", 0.5, 0.3333, 0.3392], ["C", 0.6667, 0.6667, 0.3392], ["C", 0.8333, 0.0, 0.3392], ["C", 0.6667, 0.1667, 0.3392], ["C", 0.8333, 0.5, 0.3392], ["C", 0.0, 0.8333, 0.3392], ["C", 0.0, 0.3333, 0.3392], ["H", 0.1667, 0.6667, 0.3174], ["H", 0.3333, 0.0, 0.3174], ["H", 0.1667, 0.1667, 0.3174], ["H", 0.3333, 0.5, 0.3174], ["H", 0.5, 0.8333, 0.3174], ["H", 0.5, 0.3333, 0.3174], ["H", 0.6667, 0.6667, 0.3174], ["H", 0.8333, 0.0, 0.3174], ["H", 0.6667, 0.1667, 0.3174], ["H", 0.8333, 0.5, 0.3174], ["H", 0.0, 0.8333, 0.3174], ["H", 0.0, 0.3333, 0.3174], ["Si", 0.9999, 0.5052, 0.997], ["Si", 0.1654, 0.8386, 0.9984], ["Si", 0.0051, 0.0038, 0.0011], ["Si", 0.1646, 0.3318, 0.9982], ["Si", 0.3346, 0.6604, 0.9976], ["Si", 0.3367, 0.1693, 0.9985], ["Si", 0.5044, 0.4994, 0.9991], ["Si", 0.6626, 0.8303, 0.0102], ["Si", 0.4964, 0.9942, 0.9999], ["Si", 0.6679, 0.332, 1.0], ["Si", 0.8339, 0.6818, 1.0], ["Si", 0.8265, 0.1613, 0.9993], ["C", 0.169, 0.669, 0.0104], ["C", 0.3334, 0.0012, 0.0122], ["C", 0.1697, 0.1696, 0.0124], ["C", 0.3336, 0.4966, 0.0117], ["C", 0.4954, 0.8289, 0.0135], ["C", 0.5019, 0.3332, 0.0125], ["C", 0.6642, 0.6651, 0.0146], ["C", 0.8332, 0.9987, 0.0133], ["C", 0.6641, 0.163, 0.0129], ["C", 0.8339, 0.5072, 0.0109], ["C", 0.002, 0.8374, 0.0136], ["C", 0.9962, 0.3331, 0.0107], ["Si", 0.1669, 0.6666, 0.0497], ["Si", 0.3333, 0.0008, 0.0505], ["Si", 0.1683, 0.1675, 0.0507], ["Si", 0.3326, 0.4985, 0.0503], ["Si", 0.4976, 0.832, 0.0522], ["Si", 0.4995, 0.3326, 0.0506], ["Si", 0.6658, 0.6648, 0.0526], ["Si", 0.8342, 0.0006, 0.0523], ["Si", 0.666, 0.1665, 0.0509], ["Si", 0.8342, 0.5019, 0.0501], ["Si", 0.0012, 0.8338, 0.0513], ["Si", 0.9992, 0.334, 0.0499], ["C", 0.1667, 0.5, 0.0638], ["C", 0.3333, 0.8333, 0.0638], ["C", 0.1667, 1.0, 0.0638], ["C", 0.3333, 0.3333, 0.0638], ["C", 0.5, 0.6667, 0.0638], ["C", 0.5, 0.1667, 0.0638], ["C", 0.6667, 0.5, 0.0638], ["C", 0.8333, 0.8333, 0.0638], ["C", 0.6667, 1.0, 0.0638], ["C", 0.8333, 0.3333, 0.0638], ["C", 0.0, 0.6667, 0.0638], ["C", 0.0, 0.1667, 0.0638], ["Si", 0.1667, 0.5, 0.1023], ["Si", 0.3333, 0.8333, 0.1023], ["Si", 0.1667, 1.0, 0.1023], ["Si", 0.3333, 0.3333, 0.1023], ["Si", 0.5, 0.6667, 0.1023], ["Si", 0.5, 0.1667, 0.1023], ["Si", 0.6667, 0.5, 0.1023], ["Si", 0.8333, 0.8333, 0.1023], ["Si", 0.6667, 1.0, 0.1023], ["Si", 0.8333, 0.3333, 0.1023], ["Si", 0.0, 0.6667, 0.1023], ["Si", 0.0, 0.1667, 0.1023], ["C", 0.1667, 0.6667, 0.1151], ["C", 0.3333, 0.0, 0.1151], ["C", 0.1667, 0.1667, 0.1151], ["C", 0.3333, 0.5, 0.1151], ["C", 0.5, 0.8333, 0.1151], ["C", 0.5, 0.3333, 0.1151], ["C", 0.6667, 0.6667, 0.1151], ["C", 0.8333, 0.0, 0.1151], ["C", 0.6667, 0.1667, 0.1151], ["C", 0.8333, 0.5, 0.1151], ["C", 0.0, 0.8333, 0.1151], ["C", 0.0, 0.3333, 0.1151], ["Si", 0.1667, 0.6667, 0.1534], ["Si", 0.3333, 0.0, 0.1534], ["Si", 0.1667, 0.1667, 0.1534], ["Si", 0.3333, 0.5, 0.1534], ["Si", 0.5, 0.8333, 0.1534], ["Si", 0.5, 0.3333, 0.1534], ["Si", 0.6667, 0.6667, 0.1534], ["Si", 0.8333, 0.0, 0.1534], ["Si", 0.6667, 0.1667, 0.1534], ["Si", 0.8333, 0.5, 0.1534], ["Si", 0.0, 0.8333, 0.1534], ["Si", 0.0, 0.3333, 0.1534], ["C", 1.0, 0.5, 0.1661], ["C", 0.1667, 0.8333, 0.1661], ["C", 0.0, 0.0, 0.1661], ["C", 0.1667, 0.3333, 0.1661], ["C", 0.3333, 0.6667, 0.1661], ["C", 0.3333, 0.1667, 0.1661], ["C", 0.5, 0.5, 0.1661], ["C", 0.6667, 0.8333, 0.1661], ["C", 0.5, 1.0, 0.1661], ["C", 0.6667, 0.3333, 0.1661], ["C", 0.8333, 0.6667, 0.1661], ["C", 0.8333, 0.1667, 0.1661], ["Si", 1.0, 0.5, 0.2045], ["Si", 0.1667, 0.8333, 0.2045], ["Si", 0.0, 0.0, 0.2045], ["Si", 0.1667, 0.3333, 0.2045], ["Si", 0.3333, 0.6667, 0.2045], ["Si", 0.3333, 0.1667, 0.2045], ["Si", 0.5, 0.5, 0.2045], ["Si", 0.6667, 0.8333, 0.2045], ["Si", 0.5, 1.0, 0.2045], ["Si", 0.6667, 0.3333, 0.2045], ["Si", 0.8333, 0.6667, 0.2045], ["Si", 0.8333, 0.1667, 0.2045], ["C", 0.1667, 0.6667, 0.2173], ["C", 0.3333, 0.0, 0.2173], ["C", 0.1667, 0.1667, 0.2173], ["C", 0.3333, 0.5, 0.2173], ["C", 0.5, 0.8333, 0.2173], ["C", 0.5, 0.3333, 0.2173], ["C", 0.6667, 0.6667, 0.2173], ["C", 0.8333, 0.0, 0.2173], ["C", 0.6667, 0.1667, 0.2173], ["C", 0.8333, 0.5, 0.2173], ["C", 0.0, 0.8333, 0.2173], ["C", 0.0, 0.3333, 0.2173], ["H", 0.1667, 0.6667, 0.2391], ["H", 0.3333, 0.0, 0.2391], ["H", 0.1667, 0.1667, 0.2391], ["H", 0.3333, 0.5, 0.2391], ["H", 0.5, 0.8333, 0.2391], ["H", 0.5, 0.3333, 0.2391], ["H", 0.6667, 0.6667, 0.2391], ["H", 0.8333, 0.0, 0.2391], ["H", 0.6667, 0.1667, 0.2391], ["H", 0.8333, 0.5, 0.2391], ["H", 0.0, 0.8333, 0.2391], ["H", 0.0, 0.3333, 0.2391], ["O", 0.8281, 0.6505, 0.5909], ["O", 0.9858, 0.3405, 0.8857], ["O", 0.9473, 0.9408, 0.7791], ["Sr", 0.5242, 0.3401, 0.7529], ["Sr", 0.8425, 0.7261, 0.8766], ["O", 0.1024, 0.8924, 0.7172], ["O", 0.3718, 0.7766, 0.7367], ["O", 0.6835, 0.1155, 0.9063], ["O", 0.998, 0.5128, 0.9636], ["O", 0.6069, 0.5352, 0.8636], ["O", 0.3222, 0.9884, 0.912], ["O", 0.4698, 0.0891, 0.7586], ["O", 0.3423, 0.1732, 0.965], ["Nd", 0.6428, 0.4958, 0.8192], ["Sr", 0.4914, 0.6873, 0.6198], ["O", 0.536, 0.514, 0.9669], ["O", 0.8431, 0.2372, 0.6549], ["O", 0.2982, 0.5946, 0.6563], ["Sr", 0.4287, 0.7565, 0.7982], ["Sr", 0.6392, 0.226, 0.6775], ["O", 0.5484, 0.9698, 0.6887], ["Sr", 0.2276, 0.8693, 0.7553], ["Sr", 0.1398, 0.6473, 0.6191], ["O", 0.5457, 0.0067, 0.5902], ["O", 0.2691, 0.3406, 0.7], ["Nd", 0.5286, 0.1403, 0.9377], ["O", 0.644, 0.8958, 0.7737], ["O", 0.5733, 0.5943, 0.7871], ["Nd", 0.2917, 0.5146, 0.7376], ["Sr", 0.0566, 0.0784, 0.7384], ["Sr", 0.7858, 0.5309, 0.9413], ["Nd", 0.4309, 0.3066, 0.8747], ["Nd", 0.1597, 0.0385, 0.9336], ["Nd", 0.225, 0.336, 0.8023], ["O", 0.2595, 0.293, 0.7599], ["O", 0.9085, 0.934, 0.912], ["O", 0.929, 0.9124, 0.8426], ["O", 0.6743, 0.3323, 0.7946], ["O", 0.2567, 0.8936, 0.8053], ["O", 0.2318, 0.859, 0.6556], ["Sr", 0.7746, 0.9619, 0.6755], ["Sr", 0.0933, 0.3731, 0.6751], ["O", 0.8218, 0.7251, 0.9684], ["O", 0.3231, 0.6764, 0.5898], ["Nd", 0.5136, 0.4849, 0.685], ["O", 0.8053, 0.9716, 0.723], ["O", 0.5419, 0.1876, 0.857], ["Nd", 0.731, 0.7648, 0.7553], ["Sr", 0.1996, 0.2188, 0.6189], ["Nd", 0.7512, 0.3149, 0.8811], ["Sr", 0.9346, 0.6149, 0.7197], ["O", 0.1156, 0.5424, 0.7096], ["O", 0.487, 0.5024, 0.5909], ["O", 0.2256, 0.2361, 0.9023], ["Sr", 0.6282, 0.4478, 0.6181], ["O", 0.4588, 0.2686, 0.655], ["Sr", 0.474, 0.9397, 0.8761], ["O", 0.672, 0.3087, 0.5891], ["O", 0.2163, 0.5281, 0.7841], ["Sr", 0.9664, 0.3113, 0.9372], ["O", 0.998, 0.0152, 0.9681], ["O", 0.0092, 0.0297, 0.6515], ["O", 0.6678, 0.4218, 0.7082], ["O", 0.294, 0.6891, 0.8894], ["O", 0.563, 0.9595, 0.8286], ["O", 0.6769, 0.6801, 0.6508], ["Sr", 0.8365, 0.2254, 0.6059], ["O", 0.9405, 0.6576, 0.7692], ["O", 0.6007, 0.349, 0.9092], ["O", 0.1535, 0.8549, 0.9659], ["Nd", 0.0167, 0.8192, 0.809], ["O", 0.9761, 0.4746, 0.5897], ["Sr", 0.8113, 0.0131, 0.8119], ["Nd", 0.5874, 0.983, 0.7364], ["O", 0.1625, 0.8422, 0.5919], ["O", 0.6758, 0.3208, 0.9673], ["Nd", 0.3129, 0.7625, 0.6864], ["Nd", 0.4844, 0.1102, 0.8112], ["Sr", 0.9437, 0.4535, 0.7952], ["O", 0.1313, 0.3316, 0.5895], ["O", 0.9199, 0.5943, 0.8345], ["Nd", 0.0868, 0.5638, 0.8689], ["O", 0.8089, 0.1256, 0.9666], ["O", 0.5309, 0.609, 0.7244], ["O", 0.0067, 0.0236, 0.5898], ["O", 0.0032, 0.262, 0.8207], ["Nd", 0.8824, 0.8406, 0.6183], ["Sr", 0.3793, 0.0216, 0.6172], ["Sr", 0.2345, 0.7415, 0.936], ["O", 0.1592, 0.3272, 0.9651], ["Nd", 0.7808, 0.9065, 0.949], ["O", 0.9335, 0.5754, 0.8983], ["Sr", 0.0044, 0.1322, 0.8737], ["Sr", 0.2052, 0.0472, 0.6782], ["O", 0.6986, 0.8432, 0.5914], ["Sr", 0.3554, 0.4567, 0.9368], ["O", 0.399, 0.3003, 0.8254], ["O", 0.4887, 0.9647, 0.9676], ["O", 0.3501, 0.6539, 0.9649], ["O", 0.3425, 0.1777, 0.5901]]}, "definitions": "The barrier for holes is the channel's valence edge less the insulator's, and that for electrons is the insulator's conduction edge less the channel's. By our own rule, the glass's valence edge passes over one filled level for every 20 anions, which in oxides usually puts it 0.2 to 0.7 eV under the highest, and with nitrogen can put it further. Its conduction edge passes over up to as many empty levels that are spread over fewer than ten atoms.", "run_times": ["r²SCAN and HSE06 on the channel's crystal in our DFT code (8 atoms): 8 s on 16 vCPUs (Intel Xeon).", "melt, quench and vibrations of the glass with PET-MAD, 6 runs (99 atoms): 884 to 2,202 s each on 4 vCPUs (AMD EPYC, Intel Xeon).", "r²SCAN relaxation of the glass in our DFT code, 6 runs (99 atoms): 214 to 809 s each on 16 vCPUs (Intel Xeon).", "levels of the glass in our DFT code, once with HSE06 and twice with dielectric-dependent PBE0, 6 runs (99 atoms): 488 to 897 s each on 16 vCPUs (Intel Xeon).", "melt and quench of the insulator on the channel with PET-MAD, 10 runs (268 atoms): 510 to 2,412 s each on 16 vCPUs (AMD EPYC, Intel Xeon).", "r²SCAN relaxation of the stack in our DFT code, 10 runs (364 atoms): 278 to 794 s each on 16 vCPUs (Intel Xeon)."]}